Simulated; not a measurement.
{"formula": "YAcO2S", "space_group": "P4mm", "property": "refractive index and optical absorption", "method": {"name": "r²SCAN by independent particles, moved to HSE06's gap, without excitons, local fields, phonons or spin–orbit coupling", "program": "dft", "known_error": "In our tests on 54 crystals with direct gaps over 1.2 eV, it missed the refractive index measured below the gap by 3% on average, while Abbe numbers were about a quarter too high, and absorption near the edge was often only half the measured."}, "notes": ["The remaining notes are on the crystal's structure and ground state.", "The gap in r²SCAN is typically 20 to 30% too narrow, by our tests.", "With spin–orbit coupling a gap in r²SCAN is usually too narrow, so it needn't be nearer the real one than the gap without."], "caution": "Some of these results are doubtful; see the notes after them.", "values": {"refractive_index_at_long_wavelengths": 2.05, "electronic_permittivity": 4.18, "refractive_index_at_589_nm": 2.1, "refractive_index_at_589_nm_by_polarisation": {"across c": 2.1, "along c": 2.09}, "birefringence_at_long_wavelengths": 0.009, "birefringence_at_589_nm": 0.009, "abbe_number": 27, "onset_of_direct_absorption_at_1_per_μm_eV": 4.6, "onset_above_band_gap_eV": 0.16, "onset_of_direct_absorption_at_10_per_μm_eV": 5.04, "direct_absorption_at_589_nm_per_μm": 0, "efficiency_of_an_ideal_solar_cell_0.5_μm_thick_by_direct_absorption_percent": 0.0}, "structure": {"cell": {"a": 4.155, "c": 6.226}, "sites": [["Y", "1a", 0, 0, 0], ["Ac", "1b", 0.5, 0.5, 0.3578], ["O", "2c", 0.5, 0, 0.1261], ["S", "1a", 0, 0, 0.5695]], "relaxed_in": "r²SCAN", "starting_structure": "a calculated one from the Alexandria database"}, "ground_state": {"method": "r²SCAN", "program": "dft", "energy_above_hull_meV_per_atom": 42, "magnetic_order": "none"}, "notes_on_the_results": {"notes": ["Every transition is moved up by 0.57 eV, which makes the least direct gap 4.57 eV, as in HSE06. The band gap in HSE06 is 4.43 eV, and without phonons nothing is absorbed between the two.", "The transition across r²SCAN's least direct gap, at Γ, is allowed: its Kane energy 2|p|²/m is 5.24 eV, as a mean over polarisations (7.9 across c and 0.00 along c). That is summed over the 2 transitions within about 0.03 eV of the lowest.", "Some polarisation reaches 1 per μm at 4.58 eV, and at 5.00 eV all of them do, a spread of 0.41 eV. By axis, it is first reached at 4.58 eV across c and 5.00 eV along c.", "Up to 12 eV, the mean ε₂, smoothed by 0.1 eV, has peaks of 3.3 at 5.4 eV, 8.1 at 7.4 eV and 3.8 at 11.1 eV.", "Spin–orbit coupling, which is left out, narrows the least direct gap by 0.15 eV, and may move the onsets by as much.", "The onsets share the error of HSE06's gap. In our tests on crystals other than halides to which it gave 4 to 6 eV, HSE06 missed 14 measured band gaps by 0.4 eV on average, nearly always too narrow, and 28 edges of absorption by as much, either way."]}, "run_times": {"this_property": ["HSE06 single point with band energies (5 atoms, 75 k-points, bands at 3 k-points): 11 s on 16 vCPUs (Intel Xeon).", "r²SCAN single point with independent-particle optics, 2 runs (5 atoms, 150 k-points): 16 s (1 k-point for the optics, 29 empty bands) and 2.6 min (39 empty bands, k·p interpolation between the k-points) on 4 vCPUs (Intel Xeon).", "Together these used 14 vCPU-minutes."]}}